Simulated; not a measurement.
{"formula": "Sr2AuZn3Sn4", "space_group": "P-4m2", "property": "orbital make-up of the electronic states", "method": {"name": "r²SCAN, with Löwdin's projections of the states", "program": "our DFT code", "known_error": "In our tests on 61 crystals, our DFT code and VASP agreed within 0.05 eV on a centre and 1 point on a share nine times in ten, but another choice of orbitals often changes a share by 10 to 60% of itself, and typically moves a centre by 0.1 eV, or by 0.3 for an early metal's d and 0.7 for a metal's p."}, "notes": ["Our DFT code projects the states on free atoms' orbitals, made orthogonal by Löwdin's method, and our own script averages over energy, so counts and shares are approximate.", "A shell's centre is the mean energy of the middle 80% of its filled states, over all its element's atoms, and its marks are the means around their 10% and 90% points. Its count includes its share of the bonds, so a formally empty shell has one too.", "In our tests against measurement (in arXiv:1505.05245 and arXiv:2007.11150), r²SCAN put the d states of Zn and Cd 1.6 to 3.2 eV too high.", "Energies are from the Fermi level, and states are counted down to −12 eV, or −17 for Zn 3d, Sn 5s and Sn 5p. A shell may have gaps between its marks, so its centre is a mean and needn't be a level. Weight in a distant band can pull a mark far out, and the centre too.", "Densities of states are of both spins, and are converged to about 5%, except beside narrow peaks and in dips. Those at the Fermi level are averaged over about 0.1 eV, so beside a steep edge they take in its tail.", "The rest of the states lies in shells that aren't named, such as most elements' outer s, or in no orbital, as between the atoms. Most metals' empty p shells aren't projected on, so their neighbours' counts and shares take in part of that weight.", "The empty d shell of Sr is projected on for the shares, and not for the counts.", "The d shell of Sr is wide enough to take in part of the neighbours' states, so its weight at the Fermi level can be too high.", "These states are calculated without spin–orbit coupling, which would split Au 5d and Sn 5p.", "The remaining notes are on the crystal's structure and ground state.", "r²SCAN puts grey tin, the reference for Sn, about 0.1 eV per atom too far below white tin, the metal (against the real difference in Mehl et al., arXiv:2010.07168). So a metal's formation energy can be about 0.1 eV too high for each Sn atom, as our fit to measured intermetallics also finds, with a wide scatter. That changes its energy above the hull only where elemental Sn is a competing phase."], "structure": {"cell": {"a": 4.668, "c": 11.265}, "sites": [["Sr", "2g", 0, 0.5, 0.2405], ["Au", "1a", 0, 0, 0], ["Zn", "1b", 0.5, 0.5, 0], ["Zn", "2g", 0, 0.5, 0.6362], ["Sn", "1c", 0.5, 0.5, 0.5], ["Sn", "1d", 0, 0, 0.5], ["Sn", "2g", 0, 0.5, 0.8682]], "relaxed_in": "r²SCAN", "starting_structure": "a calculated one from the Alexandria database"}, "values": {"filled_shells": {"Au 5d": {"electrons_per_atom": 9.7, "centre_eV": -4.87, "lower_mark_eV": -5.7, "upper_mark_eV": -3.4}, "Zn 3d": {"electrons_per_atom": 10.0, "centre_eV": -7.7, "lower_mark_eV": -8.0, "upper_mark_eV": -7.4}, "Sn 5s": {"electrons_per_atom": 1.7, "centre_eV": -7.43, "lower_mark_eV": -9.7, "upper_mark_eV": -2.6}, "Sn 5p": {"electrons_per_atom": 3.6, "centre_eV": -2.76, "lower_mark_eV": -6.4, "upper_mark_eV": -0.6}}, "states_at_the_fermi_level_per_eV_per_atom": 0.27, "mean_states_per_eV_per_atom_in_ranges_from_the_fermi_level": {"−1.5 to 0 eV": 0.41, "−0.3 to 0 eV": 0.35, "0 to 0.3 eV": 0.21, "0 to 1.5 eV": 0.25}, "shares_at_the_fermi_level_percent": {"Sn 5p": 60, "Sr 4d": 17, "Sn 5s": 5, "Au 5d": 4, "Zn 3d": 1, "the rest": 13}, "states_at_the_fermi_level_per_eV_per_atom_of_its_element": {"Sr 4d": 0.24, "Au 5d": 0.11, "Zn 3d": 0.009, "Sn 5s": 0.031, "Sn 5p": 0.41}}, "ground_state": {"method": "r²SCAN", "program": "our DFT code", "energy_above_hull_meV_per_atom": 19, "magnetic_order": "none"}, "notes_on_the_results": {"notes": ["Within 1.5 eV of the Fermi level the density of states, per eV and atom and averaged over about 0.1 eV, is highest (0.56) at the upper end of that range. Within 1.5 eV of the Fermi level it is lowest (0.18) at +1.05 eV."]}, "run_times": {"this_property": ["Our DFT code, r²SCAN single point with density of states, 2 runs (10 atoms, 256 k-points, 1,176-point k-mesh for the density of states): 25 to 26 s each on 16 vCPUs (AMD EPYC).", "Of these, the runs added for the analysis of the shells used 6.7 vCPU-minutes.", "Of these, the runs added for the analysis of the Fermi level used 6.9 vCPU-minutes."]}}